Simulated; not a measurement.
{"title": "First ligand exchange, on β-Si₃N₄(10-10) with 4.5 NH₂ and 4.5 NH per nm²: ZnEt₂ binds at N–H and loses Et as C₂H₆", "sort": "first ligand exchange", "process": "Steps of this sort occur in a precursor's half-cycle of atomic layer deposition. These molecules and this surface are one of many combinations that were calculated for comparison, and need not be a working process.", "equation": "N–H* + ZnEt₂ → N–ZnEt* + C₂H₆", "notation": "A star marks what is bound to the surface. Et is ethyl.", "surface": "β-Si₃N₄(10-10) with 4.5 NH₂ and 4.5 NH per nm²", "molecules": ["ZnEt₂, diethylzinc (DEZ)", "C₂H₆, ethane"], "series": [{"series": "on several surfaces: ZnEt₂ binds at X–H and loses Et as C₂H₆", "what_changes": "the surface", "here": "β-Si₃N₄(10-10) with 4.5 NH₂ and 4.5 NH per nm²"}], "method": {"slab": "The slab was cut from the bulk crystal, with six planes of Si. Its lowest layers are held at the bulk's places, and their cut bonds are capped with H. Its top was annealed with the learned potential PET-MAD-S 1.6, and r²SCAN+rVV10 then chose among several forms. The cell has r²SCAN+rVV10's own lattice constants. For this record DFT relaxed all but the 48 held atoms of the slab's 120 (Si₃₆N₅₄H₃₀), in a periodic cell of 11.56 by 11.56 Å at 98° (1.32 nm²) that is 25 Å high. Any DFT that went into making the slab beforehand, as for its lattice constants, was done in our DFT code, another plane-wave PAW code.", "dft": "Plane-wave PAW DFT in VASP 6.6.1, with a cutoff of 500 eV, the Γ point alone, Gaussian smearing of 0.01 eV and a dipole correction. Each gas is one molecule in a box, at the same cutoff. The PAW datasets are VASP's C_GW_new, H_GW, N_GW_new, Si and Zn_GW, whose projectors are applied in real space on slabs. Structures were converged on r²SCAN+rVV10's own forces, to 0.03 eV/Å unless a doubt says otherwise, by our optimiser, in which a learned potential only chooses the next point, or for some of this step's minima by a preconditioned L-BFGS on DFT's forces alone. Each energy is then a single point from a fresh start, with its total moment held at a whole number. Where a closed shell on a slab had orbitals that polarise easily, or a narrow gap, a start with opposed moments was tried too, and a triplet if that won, if the gap was narrow or, in r²SCAN+rVV10, if one atom had filled and empty levels close together. A molecule with a small gap was tried at other total moments. Other methods began from r²SCAN+rVV10's moments, and on a slab kept an open shell's total. The lowest state is given, and that search can miss a lower one. The values in HSE06-D3(BJ), rev-vdW-DF2 and RPBE are such single points on r²SCAN+rVV10's structures, and not those methods' own minima or saddles. RPBE has no dispersion term, so can put a state that dispersion binds, as it does a large adsorbed molecule, far too high. Short launches in RPBE start each run, seed its spins, and print the charges of r²SCAN+rVV10's orbitals, which they then hold still. Their energies and forces, of which VASP can warn, aren't used.", "search": "Paths were searched with the potential PET-MAD (PET-MAD-S 1.6, learned from r²SCAN without spin), with D3(BJ) added. From 12 choices of reacting atoms it relaxed 207 poses with the bonds half made, tried to climb from 32 of them to saddles, and drove the bonds from 20 other starts, and found 44 paths, repeats included. The choices were of these sorts: at an NH₂ bonded to one Si, with that group's own hydrogen; at an NH bonded to two Si, with that group's own hydrogen; at an NH₂ bonded to one Si, with the proton of a neighbour, an NH₂ bonded to one Si; at an NH bonded to two Si, with the proton of a neighbour, an NH bonded to two Si; at an NH₂ bonded to one Si, with that group's own hydrogen, from a start that also touches an NH₂ bonded to one Si; at an NH bonded to two Si, with that group's own hydrogen, from a start that also touches an NH bonded to two Si. A second learned potential made 192 further searches for saddles and relaxed 200 poses of the adsorbed gas. The path that is given began as the second potential's proposal. 10 of the lowest paths were then tried in DFT. The record gives one that runs downhill from the gas if there is one, and otherwise the lowest, preferring those without side reactions. Each saddle has a negative curvature in DFT, and was followed down on both sides. A lower path, or another reaction altogether, may exist. Any barrier between the gas and the path's start wasn't searched for in DFT.", "clusters": "A value “on a cluster” is the slab's in HSE06-D3(BJ), plus the named method's less HSE06-D3(BJ)'s on C4H19N3Si2Zn, which is cut from each structure around the reacting atoms, with H on its 5 cut bonds. A gas is its own cluster. Those runs are PySCF's, all-electron and scalar-relativistic (X2C), with density fitting and no counterpoise correction. The functionals are in x2c-TZVPPall with added diffuse functions, and the VV10 and rVV10 terms are evaluated on densities that were converged without them. CCSD(T) is on restricted Hartree–Fock orbitals in x2c-TZVPPall, with a frozen core, and without the empty natural orbitals that MP2 and HSE06 hardly fill. MP2 adds those orbitals and the step to x2c-QZVPPall with diffuse functions, without extrapolating. Whatever the cluster leaves out, such as most of a molecule's binding by dispersion, stays the hybrid's. As a test of the cut, the change from r²SCAN+rVV10 to HSE06-D3(BJ) in the reaction energy differs by 0.12 eV between cluster and slab, or 10% of that value. In six other cases, ωB97M-V's values on a cluster lay a mean 0.07 eV (6%) from its values on the whole slab in our DFT code, mostly binding more, and 0.19 eV (25%) for one adsorption.", "zero_point_terms": "They are harmonic, from the vibrations of 19 atoms at and around the reacting bonds, with all the others held. Each is for r²SCAN+rVV10's own states, and needn't suit a method whose value is between others. None is given for a value whose free molecule isn't wholly among those atoms. DFT's are from central differences of 0.03 Å, which soften the turning of an X–H, so that a free H₂'s or HF's reads up to about 200i cm⁻¹. "}, "known_errors": ["This sort of step missed our check against measurements. Against 4 measured apparent activation energies, of silanes with silica's OH and of water with Al–CH₃, with zero-point terms added, r²SCAN+rVV10 was off by 0.27 eV on average (31% of their mean size), and too low in 2. On the same structures the error was 0.26 eV (30%) in HSE06-D3(BJ), 0.28 eV (33%) in rev-vdW-DF2, 0.48 eV (56%) in RPBE. Of 5 differences over 0.3 eV between those cases, r²SCAN+rVV10 had the right sign in 3, and was off by 0.45 eV (55%) on average. One reference was measured in supercritical CO₂, and one is our slope through two measured rates. No barrier of a metal precursor, or on a nitride, was checked. As a rough test of energies, one molecule's ligand exchanges in r²SCAN+rVV10 released this share of a whole cycle's measured heat, which includes the film's condensation: 72% for Al₂O₃. These checks, and any counts of repeated searches, are from calculations in our DFT code, another code. On our DFT code's structures for 81 cases, VASP's barriers and energies differed from that code's by a mean 0.016 eV in r²SCAN+rVV10 (1.4% of their mean size), by 0.009 eV or less in HSE06-D3(BJ) and RPBE (under 1%), and by 0.031 eV in rev-vdW-DF2 (3%). In the 38 quickest of 64 cases that were repeated whole, r²SCAN+rVV10's values differed by a median 0.013 eV (1%). But three of those searches ended with another path or site, and had values up to fourfold, or 1.5 eV, apart.", "In 97 random steps of this kind, searched with one potential, a second search with twice the tries found a path more than 0.1 eV lower, or one with no barrier, in 16, where barriers averaged 0.9 eV. Three slower ones hadn't ended, and neither search can find a mechanism that wasn't among its routes.", "In our DFT code, a finer k-mesh moved barriers and reaction energies by under 0.01 eV on average (under 1%), and by 0.17 eV at most.", "Energies are electronic ones, extrapolated to no smearing, with no zero-point, thermal or entropy terms and no spin–orbit coupling. They hold for this slab and coverage, and the slab's size wasn't varied for this case."], "reacting_bonds": {"site_and_mechanism": "at an NH₂ bonded to one Si, with the proton of a neighbour, an NH₂ bonded to one Si", "bonds_to_form": ["H117–C123", "Zn121–N103"], "bonds_to_break": ["N105–H117", "Zn121–C123"], "pairs_that_the_search_drew_together": ["H113–N105"], "bonds_free_to_break_or_stay": ["N103–H113"]}, "outcome": "One saddle was found on the path.", "values": [{"quantity": "barrier", "definition": "The energy of the saddle less that of the adsorbed complex. The path itself starts 0.34 eV above the latter, and no barrier between those two was calculated.", "eV": {"r²SCAN+rVV10": 1.27, "CCSD(T) on a cluster": null, "HSE06-D3(BJ)": 1.31, "rev-vdW-DF2": 1.25, "RPBE": 0.83, "ωB97M-V on a cluster": null}, "agreement": "The slab's 3 methods with dispersion span 0.06 eV, or 5% of r²SCAN+rVV10's value.", "zero_point_term_to_add_eV": {"r²SCAN+rVV10": -0.13}}, {"quantity": "saddle's energy from the gas", "definition": "The energy of the saddle less that of the reactants apart. It's negative where the saddle lies below the gas's level.", "eV": {"r²SCAN+rVV10": 0.17, "CCSD(T) on a cluster": 0.1, "HSE06-D3(BJ)": 0.14, "rev-vdW-DF2": 0.37, "RPBE": 1.38, "ωB97M-V on a cluster": 0.28}, "agreement": "The slab's 3 methods with dispersion agree on the sign, and span 0.23 eV, or 135% of r²SCAN+rVV10's value. RPBE, without dispersion, has the same sign as r²SCAN+rVV10."}, {"quantity": "reverse barrier", "definition": "The energy of the saddle less that of the path's end.", "eV": {"r²SCAN+rVV10": 1.56, "CCSD(T) on a cluster": 1.66, "HSE06-D3(BJ)": 1.56, "rev-vdW-DF2": 1.54, "RPBE": 1.66, "ωB97M-V on a cluster": 1.71}, "agreement": "The slab's 3 methods with dispersion span 0.02 eV, or 1% of r²SCAN+rVV10's value.", "zero_point_term_to_add_eV": {"r²SCAN+rVV10": -0.13}}, {"quantity": "largest rise", "definition": "Each method's own largest rise from one state to a later one, between the reactants and the products, among the states that it calculated. In r²SCAN+rVV10 it's from the adsorbed complex to the saddle.", "eV": {"r²SCAN+rVV10": 1.27, "CCSD(T) on a cluster": null, "HSE06-D3(BJ)": 1.31, "rev-vdW-DF2": 1.25, "RPBE": 1.38, "ωB97M-V on a cluster": null}, "agreement": "The slab's 3 methods with dispersion span 0.06 eV, or 5% of r²SCAN+rVV10's value.", "zero_point_term_to_add_eV": {"r²SCAN+rVV10": -0.13}}, {"quantity": "adsorption energy", "definition": "The energy of the adsorbed complex less that of the reactants apart. It's negative where the gas binds, before it reacts. Places near the reacting sites were searched, and DFT also began from the lowest pose of a separate search over the whole face.", "eV": {"r²SCAN+rVV10": -1.1, "CCSD(T) on a cluster": null, "HSE06-D3(BJ)": -1.16, "rev-vdW-DF2": -0.88, "RPBE": 0.56, "ωB97M-V on a cluster": null}, "agreement": "The slab's 3 methods with dispersion agree on the sign, and span 0.28 eV, or 25% of r²SCAN+rVV10's value. RPBE, without dispersion, has the opposite sign to r²SCAN+rVV10."}, {"quantity": "reaction energy", "definition": "The energy of the products apart less that of the reactants apart. It's negative where the step releases energy. The surface after was relaxed from this path's end, and may not be in its lowest form.", "eV": {"r²SCAN+rVV10": -1.19, "CCSD(T) on a cluster": -1.34, "HSE06-D3(BJ)": -1.24, "rev-vdW-DF2": -1.03, "RPBE": -0.4, "ωB97M-V on a cluster": -1.25}, "agreement": "The slab's 3 methods with dispersion agree on the sign, and span 0.21 eV, or 18% of r²SCAN+rVV10's value. RPBE, without dispersion, has the same sign as r²SCAN+rVV10."}, {"quantity": "reaction energy to the lowest product found", "definition": "The same equation's energy, to the lowest product of a separate search over sites and conformers, which a learned potential proposed and DFT relaxed. No path to that product was calculated. This case's series take this value. Its route or site, before it relaxed: at an NH bonded to two Si, with that group's own hydrogen, from a start that also touches an NH bonded to two Si. In it N76 is bonded to H100, Si58 and Si52; N77 is bonded to Si59, Si53 and Zn121; Zn121 is bonded to N77, C130 and N78.", "eV": {"r²SCAN+rVV10": -1.62, "HSE06-D3(BJ)": -1.72, "rev-vdW-DF2": -1.45, "RPBE": -0.7}, "agreement": "The slab's 3 methods with dispersion agree on the sign, and span 0.27 eV, or 17% of r²SCAN+rVV10's value. RPBE, without dispersion, has the same sign as r²SCAN+rVV10."}, {"quantity": "reaction energy before anything leaves", "definition": "The energy of the path's end less that of the reactants apart.", "eV": {"r²SCAN+rVV10": -1.38, "CCSD(T) on a cluster": -1.57, "HSE06-D3(BJ)": -1.42, "rev-vdW-DF2": -1.17, "RPBE": -0.28, "ωB97M-V on a cluster": -1.43}, "agreement": "The slab's 3 methods with dispersion agree on the sign, and span 0.25 eV, or 18% of r²SCAN+rVV10's value. RPBE, without dispersion, has the same sign as r²SCAN+rVV10."}, {"quantity": "desorption energy of what leaves", "definition": "The energy of the products apart less that of the path's end. It includes the surface's relaxation afterwards, and no barrier to it was searched for.", "eV": {"r²SCAN+rVV10": 0.19, "CCSD(T) on a cluster": 0.22, "HSE06-D3(BJ)": 0.18, "rev-vdW-DF2": 0.14, "RPBE": -0.12, "ωB97M-V on a cluster": 0.18}, "agreement": "The slab's 3 methods with dispersion agree on the sign, and span 0.05 eV, or 26% of r²SCAN+rVV10's value. RPBE, without dispersion, has the opposite sign to r²SCAN+rVV10.", "zero_point_term_to_add_eV": {"r²SCAN+rVV10": -0.01}}], "rate_constants": {"about": "log₁₀ of rates in s⁻¹ over one saddle at one site, by harmonic transition-state theory. Each takes its method's energies, and r²SCAN+rVV10's quantum vibrations of the atoms that the zero-point terms cover, with those under 50 cm⁻¹ raised to that. The spread is that of the methods with dispersion. It isn't the whole error, since tunnelling, other paths, anharmonic motion and the other atoms' entropy are left out. None is given where a barrier is too low for the theory, or from a molecule that the method binds by under 3kT. They haven't been checked against measurements, and aren't rates of growth or etching.", "tables": [{"of": "From the adsorbed complex over the saddle. The molecule can desorb instead, so this doesn't rank gases by how readily they react.", "rates": [{"celsius": 100, "log10_per_second": {"r²SCAN+rVV10": -2.3, "HSE06-D3(BJ)": -2.8, "rev-vdW-DF2": -2.0, "RPBE": null}, "spread_in_decades": 0.8}, {"celsius": 200, "log10_per_second": {"r²SCAN+rVV10": 1.0, "HSE06-D3(BJ)": 0.6, "rev-vdW-DF2": 1.2, "RPBE": null}, "spread_in_decades": 0.6}, {"celsius": 300, "log10_per_second": {"r²SCAN+rVV10": 3.2, "HSE06-D3(BJ)": 2.8, "rev-vdW-DF2": 3.3, "RPBE": null}, "spread_in_decades": 0.5}, {"celsius": 400, "log10_per_second": {"r²SCAN+rVV10": 4.7, "HSE06-D3(BJ)": 4.4, "rev-vdW-DF2": 4.8, "RPBE": null}, "spread_in_decades": 0.4}]}, {"of": "Backwards from the path's end over the saddle. The molecule can desorb instead, so this doesn't rank gases by how readily they react.", "rates": [{"celsius": 100, "log10_per_second": {"r²SCAN+rVV10": -7.9, "CCSD(T) on a cluster": -9.4, "HSE06-D3(BJ)": -8.0, "rev-vdW-DF2": -7.7, "RPBE": null, "ωB97M-V on a cluster": -10.0}, "spread_in_decades": 2.3}, {"celsius": 200, "log10_per_second": {"r²SCAN+rVV10": -3.9, "CCSD(T) on a cluster": -5.0, "HSE06-D3(BJ)": -3.9, "rev-vdW-DF2": -3.7, "RPBE": null, "ωB97M-V on a cluster": -5.5}, "spread_in_decades": 1.8}, {"celsius": 300, "log10_per_second": {"r²SCAN+rVV10": -1.2, "CCSD(T) on a cluster": -2.2, "HSE06-D3(BJ)": -1.3, "rev-vdW-DF2": null, "RPBE": null, "ωB97M-V on a cluster": -2.6}}, {"celsius": 400, "log10_per_second": {"r²SCAN+rVV10": 0.6, "CCSD(T) on a cluster": -0.2, "HSE06-D3(BJ)": null, "rev-vdW-DF2": null, "RPBE": null, "ωB97M-V on a cluster": -0.5}}]}]}, "notes": ["CCSD(T) on a cluster gave no energy for the adsorbed complex. That calculation wasn't run.", "ωB97M-V on a cluster gave no energy for the adsorbed complex. That calculation wasn't run.", "HSE06-D3(BJ)'s exact exchange is on VASP's coarser grid (PRECFOCK = Fast). "], "states": {"about": "All of these are r²SCAN+rVV10's, unless a key names another method. An atom's number is its place in the cell, and a bonded neighbour is any atom within about 1.3 times the sum of the covalent radii, which at a saddle can be a mere contact. Energies count from the surface before the step, with any arriving gas far away. An imaginary wavenumber is from DFT's curvature along a direction that the optimiser's model gave, so its size is roughly a lower limit. Stiff vibrations are the harmonic ones above 1300 cm⁻¹, of the atoms around the reacting bonds alone. A slab's gap and edges are those of the whole thin slab at its k-points, surface states and underside included, so they aren't the material's own. Where a molecule has no bound empty level, its LUMO is a state of its box. The dipole is the whole cell's, and is positive where its positive end is on top. Bader's charges are from VASP's smooth valence density, in basins that critic2 found, and in tests lay up to 0.23 e from those of our DFT code (about 6% of Si's, and 10% of H's). ", "in_order": [{"state": "the surface before the step", "is": "a minimum", "lengths_Å": {"N105–H117": 1.01, "H113–N105": 2.14, "N103–H113": 1.02}, "stiff_vibrations_per_cm": [1583, 1596, 3423, 3431, 3530, 3532], "bonded_neighbours_Å": {"N103": "H115 1.01, H113 1.02, Si79 1.73", "N105": "H117 1.01, H112 1.02, Si81 1.73", "H113": "N103 1.02", "H117": "N105 1.01"}, "bader_charges_e": {"N103": -1.65, "N105": -1.66, "H113": 0.47, "H117": 0.41}, "gap_eV": {"r²SCAN+rVV10": 4.12, "HSE06-D3(BJ)": 4.67}, "band_edges_from_the_vacuum_eV": {"r²SCAN+rVV10": {"highest_filled": -4.84, "lowest_empty": -0.72}, "HSE06-D3(BJ)": {"highest_filled": -5.51, "lowest_empty": -0.84}}, "dipole_e_Å": 0.65}, {"state": "the arriving gas", "is": "a molecule of ZnC₄H₁₀", "lengths_Å": {"Zn121–C123": 1.93}, "bonded_neighbours_Å": {"Zn121": "C123 1.93, C130 1.93", "C123": "H127 1.10, H128 1.10, C122 1.53, Zn121 1.93"}, "bader_charges_e": {"Zn121": 0.74, "C123": -0.27}, "homo_lumo_gap_eV": {"r²SCAN+rVV10": 5.14, "HSE06-D3(BJ)": 5.56}}, {"state": "the adsorbed complex", "is": "a minimum off the path, the lowest that was found with the gas whole, which may lie at another site", "energy_eV": -1.1, "lengths_Å": {"Zn121–C123": 1.99, "Zn121–N105": 2.17, "Zn121–Si81": 3.22}, "bonded_neighbours_Å": {"Si81": "N72 1.72, N69 1.73, N64 1.74, N105 1.76", "N105": "H112 1.02, H117 1.02, Si81 1.76, Zn121 2.17", "Zn121": "C130 1.98, C123 1.99, N105 2.17", "C123": "H127 1.10, H128 1.10, C122 1.53, Zn121 1.99"}, "bader_charges_e": {"Si81": 3.09, "N105": -1.7, "Zn121": 0.84, "C123": -0.29, "sum over the atoms from the gas": -0.1}, "gap_eV": {"r²SCAN+rVV10": 4.01, "HSE06-D3(BJ)": 4.47}, "dipole_e_Å": 0.51, "other_bonds_since_the_reactants": "N105–Zn121 formed"}, {"state": "the path's start", "is": "a minimum", "energy_eV": -0.75, "lengths_Å": {"H117–C123": 2.64, "Zn121–N103": 2.21, "N105–H117": 1.02, "Zn121–C123": 2.0, "H113–N105": 2.82, "N103–H113": 1.02}, "other_bonds_since_the_reactants": "N105–Zn121 formed"}, {"state": "the saddle", "is": "a saddle", "energy_eV": 0.17, "lengths_Å": {"H117–C123": 1.5, "Zn121–N103": 2.09, "N105–H117": 1.26, "Zn121–C123": 2.28, "H113–N105": 2.82, "N103–H113": 1.02}, "angles_deg": {"N105–H117–C123": 163, "Zn121–C123–H117": 54, "C123–Zn121–N103": 91, "H113–N103–Zn121": 101}, "imaginary_wavenumber_per_cm": 1263, "bonded_neighbours_Å": {"N103": "H113 1.02, H115 1.03, Si79 1.76, Zn121 2.09", "N105": "H112 1.02, H117 1.26, Si81 1.70, Zn121 2.11", "H113": "N103 1.02", "H117": "N105 1.26, Zn121 1.85", "Zn121": "H117 1.85, C130 1.97, C123 2.28, N103 2.09, N105 2.11", "C123": "H127 1.10, H128 1.10, C122 1.53, Zn121 2.28"}, "bader_charges_e": {"N103": -1.64, "N105": -1.76, "H113": 0.44, "H117": 0.39, "Zn121": 0.96, "C123": -0.33}, "gap_eV": {"r²SCAN+rVV10": 3.41, "HSE06-D3(BJ)": 3.95}, "dipole_e_Å": 0.25}, {"state": "the path's end", "is": "a minimum", "energy_eV": -1.38, "lengths_Å": {"H117–C123": 1.09, "Zn121–N103": 2.13, "N105–H117": 2.81, "Zn121–C123": 3.29, "H113–N105": 2.6, "N103–H113": 1.02}, "bonded_neighbours_Å": {"N103": "H113 1.02, H115 1.03, Si79 1.76, Zn121 2.13", "N105": "H112 1.02, Si81 1.69, Zn121 1.90", "H113": "N103 1.02", "H117": "C123 1.09", "Zn121": "N105 1.90, N103 2.13, C130 1.95", "C123": "H128 1.09, H117 1.09, H127 1.10, C122 1.52"}, "bader_charges_e": {"N103": -1.64, "N105": -1.8, "H113": 0.45, "H117": 0.01, "Zn121": 0.94, "C123": 0.06}, "gap_eV": {"r²SCAN+rVV10": 3.93, "HSE06-D3(BJ)": 4.48}, "dipole_e_Å": 0.54, "other_bonds_since_the_reactants": "N105–Zn121 formed"}, {"state": "the surface after the step", "is": "a minimum", "lengths_Å": {"Zn121–N103": 2.14, "H113–N105": 2.59, "N103–H113": 1.02}, "stiff_vibrations_per_cm": [1439, 1561, 2967, 3014, 3287, 3406, 3493], "bonded_neighbours_Å": {"N103": "H113 1.02, H115 1.03, Si79 1.76, Zn121 2.14", "N105": "H112 1.02, Si81 1.69, Zn121 1.89", "H113": "N103 1.02", "Zn121": "N105 1.89, N103 2.14, C130 1.95"}, "bader_charges_e": {"N103": -1.65, "N105": -1.81, "H113": 0.45, "Zn121": 0.93}, "gap_eV": {"r²SCAN+rVV10": 3.95, "HSE06-D3(BJ)": 4.51}, "band_edges_from_the_vacuum_eV": {"r²SCAN+rVV10": {"highest_filled": -4.83, "lowest_empty": -0.88}, "HSE06-D3(BJ)": {"highest_filled": -5.46, "lowest_empty": -0.95}}, "dipole_e_Å": 0.53, "other_bonds_since_the_reactants": "N105–Zn121 formed"}, {"state": "the leaving gas", "is": "a molecule of C₂H₆", "lengths_Å": {"H117–C123": 1.09}, "bonded_neighbours_Å": {"H117": "C123 1.09", "C123": "H117 1.09, H127 1.09, H128 1.09, C122 1.52"}, "bader_charges_e": {"H117": -0.01, "C123": 0.11}, "homo_lumo_gap_eV": {"r²SCAN+rVV10": 8.34, "HSE06-D3(BJ)": 8.75}}]}, "structures": {"about": "Positions in Å of the reacting groups and the atoms that hold them, with the vacuum along +z. The slab is periodic in its plane, so two bonded atoms may be printed a cell apart. The minima and saddles are r²SCAN+rVV10's.", "the path's start": "Si79 1.34 9.22 12.85; Si81 -0.87 11.10 12.84; N103 1.35 9.19 14.60; N105 -0.98 10.85 14.56; H112 -1.91 11.14 14.87; H113 1.71 10.06 14.97; H115 2.00 8.46 14.90; H117 -0.33 11.41 15.10; Zn121 -0.43 9.02 15.90; C122 -1.16 10.94 18.04; C123 0.04 10.21 17.43; H124 -0.90 11.63 18.86; H125 -1.71 11.54 17.30; H126 -1.89 10.23 18.45; H127 0.54 9.64 18.22; H128 0.79 10.96 17.11; C129 -2.83 7.24 15.65; C130 -1.30 7.27 15.53; H131 -3.31 7.97 14.99; H132 -3.27 6.25 15.42; H133 -3.14 7.50 16.67; H134 -0.88 6.56 16.25; H135 -0.98 6.90 14.54", "the saddle": "Si79 1.34 9.21 12.81; Si81 -0.87 11.09 12.90; N103 1.29 9.13 14.57; N105 -1.02 10.83 14.58; H112 -1.96 11.12 14.86; H113 1.65 10.00 14.97; H115 1.94 8.38 14.87; H117 -0.38 10.82 15.66; Zn121 -0.57 8.99 15.50; C122 -1.06 11.20 17.86; C123 0.05 10.54 17.06; H124 -0.75 11.58 18.84; H125 -1.49 12.06 17.32; H126 -1.89 10.51 18.03; H127 0.43 9.66 17.61; H128 0.93 11.21 16.99; C129 -3.03 7.33 15.88; C130 -1.50 7.28 15.82; H131 -3.46 7.67 14.93; H132 -3.47 6.34 16.10; H133 -3.38 8.02 16.65; H134 -1.12 6.88 16.77; H135 -1.17 6.56 15.06", "the path's end": "Si79 1.33 9.21 12.81; Si81 -0.87 11.10 12.92; N103 1.23 9.12 14.57; N105 -0.95 10.87 14.60; H112 -1.83 11.26 14.92; H113 1.47 10.01 14.99; H115 1.87 8.40 14.91; H117 0.34 10.96 17.10; Zn121 -0.83 9.05 15.13; C122 -1.37 10.42 18.31; C123 0.11 10.37 17.99; H124 -1.62 9.83 19.20; H125 -1.70 11.45 18.48; H126 -1.97 10.03 17.48; H127 0.44 9.34 17.80; H128 0.71 10.75 18.82; C129 -3.06 7.22 15.85; C130 -1.54 7.37 15.82; H131 -3.49 7.26 14.85; H132 -3.38 6.26 16.29; H133 -3.53 8.01 16.44; H134 -1.14 7.24 16.84; H135 -1.09 6.55 15.23"}, "run_times": ["search for the step's paths with the learned potential PET-MAD and D3(BJ) (135 atoms): 6,803 s on 16 vCPUs (AMD EPYC).", "first guesses at the step's saddles with the learned potential PET-MAD and D3(BJ) (135 atoms): 528 s on 16 vCPUs (AMD EPYC).", "searches for saddles and their ends with a learned potential, and not DFT, 3 runs (135 atoms): 26 to 163 s each on one shared H100.", "relaxations with a learned potential, and not DFT, 2 runs (127 to 135 atoms): 42 to 45 s each on one shared H100.", "checks of the proposed structures with the learned potential PET-MAD and D3(BJ), 2 runs (135 atoms): 58 to 523 s each on 8 vCPUs (AMD EPYC).", "search for the lowest product with the learned potential PET-MAD and D3(BJ) (135 atoms): 751 s on 16 vCPUs (Intel Xeon).", "single points of a molecule or a capped cluster in HSE06-D3(BJ), ωB97M-V, r²SCAN+rVV10, in a triple-zeta basis, in PySCF, 4 runs (8 to 21 atoms): 26 to 157 s each on 8 vCPUs (AMD EPYC, Intel Xeon).", "CCSD(T) of a molecule or a capped cluster in a triple-zeta basis, with MP2 in a quadruple-zeta one, in PySCF, 3 runs (8 to 15 atoms): 15 to 282 s each on 8 vCPUs (AMD EPYC, Intel Xeon).", "single points of a molecule or a capped cluster in HSE06-D3(BJ), ωB97M-V, r²SCAN+rVV10, in a triple-zeta basis, in PySCF, 2 runs (29 atoms): 187 to 207 s each on 16 vCPUs (AMD EPYC, Intel Xeon).", "CCSD(T) of a molecule or a capped cluster in a triple-zeta basis, with MP2 in a quadruple-zeta one, in PySCF, in which at least one calculation stopped for want of memory, 2 runs (29 atoms): 83 to 91 s each on 16 vCPUs (AMD EPYC, Intel Xeon).", "CCSD(T) of a molecule or a capped cluster in a triple-zeta basis, with MP2 in a quadruple-zeta one, in PySCF, 2 runs (29 atoms): 1,983 to 2,361 s each on 32 vCPUs (Intel Xeon).", "CCSD(T) of a molecule or a capped cluster in a triple-zeta basis, with MP2 in a quadruple-zeta one, in PySCF (21 atoms): 1,371 s on 16 vCPUs (Intel Xeon)."]}